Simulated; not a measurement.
{"formula": "HfZr2Au", "space_group": "P4mm", "property": "Mössbauer parameters", "of": {"nucleus": "197Au"}, "method": {"name": "r²SCAN", "program": "dft", "known_error": "Those of linear gold(I) were 11 to 38% too small, and those of square-planar gold(III) up to 1.9 mm/s off, most of all where the measured one is near zero."}, "notes": ["Spin–orbit coupling is left out, which can move the gradients at and beside Hf and Au. In our tests it moved some heavy elements' by next to nothing, and Bi's in Bi₂Se₃ by over half.", "The line was fitted to shifts from −1.47 to +2.45 mm/s, so one outside that range may be further off."], "values": {"sites": {"Au": {"isomer_shift_mm_per_s": null, "quadrupole_splitting_mm_per_s": -2.22, "Vzz_1e21_V_per_m2": -21.0, "asymmetry": 0, "Vzz_axis": "along c"}}}, "structure": {"cell": {"a": 3.226, "c": 8.185}, "sites": [["Hf", "1a", 0, 0, 0], ["Zr", "1a", 0, 0, 0.4651], ["Zr", "1b", 0.5, 0.5, 0.74], ["Au", "1b", 0.5, 0.5, 0.2223]], "relaxed_in": "r²SCAN", "starting_structure": "a calculated one from the Alexandria database"}, "ground_state": {"method": "r²SCAN", "program": "dft", "energy_above_hull_meV_per_atom": 52, "magnetic_order": "none"}, "notes_on_the_results": {"notes": ["The parameters are for atoms at rest. Velocities are for the γ ray of 77.3 keV. The splitting has the sign of eQVzz, for the ground level's tabulated quadrupole moment Q of +547 mb (Stone, IAEA, INDC(NDS)-0833, 2021).", "At Au the isomer shift comes out as +5.58 mm/s.", "By Löwdin's projections in the DFT code, Au's d orbitals hold 9.55 electrons, and dxy + dx²−y² − (dxz + dyz)/2 − dz² is +0.02, with z along the axis of Vzz. These counts move charge from anions to cations, so they compare only between sites with like neighbours, and to about 0.03 electron. A positive imbalance makes Vzz more positive, but uneven p orbitals, which aren't counted, often outweigh it.", "The isomer shift is against a source in Pt, from the density at the nucleus by a straight line that is fitted to the measured shifts of 12 sites. It misses those by nearly a fifth of their range, so the shift isn't given as a value."]}, "run_times": {"this_property": ["r²SCAN single point with electric field gradients (4 atoms, 11,664 k-points): 3.1 min on 4 vCPUs (Intel Xeon).", "r²SCAN single point with electric field gradients on a coarser k-mesh as a check (4 atoms, 4,536 k-points): 2.3 min on 4 vCPUs (Intel Xeon).", "r²SCAN single point (4 atoms, 2,560 k-points): 47 s on 4 vCPUs (Intel Xeon).", "Together these used 25 vCPU-minutes."]}}